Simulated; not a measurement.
{"subject": "MgZnO₂ with Nb on 6.25% of the Zn sites (1.3×10²¹ cm⁻³)", "series": ["Dopants on 6.25% of the Zn sites of MgZnO₂ (1.3×10²¹ cm⁻³)", "Nb on Zn in MgZnO₂"], "host": {"name": "MgZnO₂", "space_group": "Pmc2_1", "conventional_vectors_ang": {"a": [-3.265, 0.0, 0.0], "b": [0.0, 5.614, 0.0], "c": [0.0, 0.0, -5.153]}, "about": "Its lattice was relaxed beforehand in our DFT code, with r²SCAN. It's an ordered model of an alloy whose real crystals are usually disordered.", "conduction_edge_at": "Γ", "valence_edge_at": "Γ"}, "cell": {"about": "One neutral dopant in a periodic cell with the undoped lattice, so the dopants form an ordered array, all of them substitutional, with no pairs, clusters or compensating defects. It doesn't show whether so much can be dissolved, or how much of it would be active in a real sample. In particular, one neutral dopant can't form a negative DX centre by taking another's electron.", "formula": "Mg16Zn15O32Nb", "nearest_dopants_apart_ang": 10.0, "vectors_ang": [[6.529, 5.614, 5.153], [-6.529, -5.614, 5.153], [6.529, -5.614, -5.153]]}, "structure": {"method": "r²SCAN in VASP 6.6.1 (our patched build), on a k-mesh of 3×3×3, through Γ, with our own optimiser. PBEsol first relaxed 7 starts with no symmetry in a cell of 64 atoms: the dopant on its site, with its neighbours moved out or in, with a bond broken in either of two ways, and shaken. r²SCAN then relaxed the lowest few there, each with the symmetry that it nearly had, and the best once more with no symmetry and a bond stretched. That search was repeated in a cell of 32 atoms, where free electrons cost more, and its best form, if new, was tried too. A form with less symmetry is taken only if it's lower by about 0.03 eV. In r²SCAN, a dopant whose valence differs from the replaced atom's began with a moment, and unless one is given lost it, or was lower without it. A hybrid's own relaxation, which wasn't run, might trap a carrier that this leaves free.", "known_error": "The search can miss a lower form for a dopant with two or more spare electrons. ", "site": "Zn site, beside 4 O", "point_group": "m", "keeps_the_site's_symmetry": true, "dopant's_move_ang": 0.33, "bonds_ang": ["O 2.026", "O 2.026", "O 2.027", "O 2.185"], "moment_bohr_magnetons": 2.02, "the_replaced_atom's_bonds_ang": ["O 1.972", "O 1.983", "O 1.983", "O 1.991"], "atoms_near_the_dopant_ang": ["Nb 0.000 0.000 0.000", "O -1.729 -1.011 0.307", "O 1.729 -1.011 0.307", "O 0.000 2.013 0.242", "O 0.000 0.009 -2.185", "O 0.000 -0.005 2.594", "Mg -1.706 -0.958 2.310", "Mg 1.706 -0.958 2.310", "Zn 0.000 1.981 2.301", "Mg -1.666 2.877 -0.361", "Mg -1.665 -2.878 -0.360", "Mg 1.666 2.877 -0.361", "Mg 1.665 -2.878 -0.360", "Zn 3.334 0.026 -0.354", "Zn -3.334 0.026 -0.354", "Mg -1.609 -0.891 -2.911", "Mg 1.609 -0.891 -2.911", "Zn 0.000 1.876 -2.905", "O 0.000 -3.681 0.259", "O 3.237 1.894 0.255", "O -3.237 1.894 0.255", "O -1.635 -2.762 -2.318", "O 1.635 -2.762 -2.318", "O 3.244 -0.002 -2.323", "O -3.244 -0.002 -2.323", "O -1.624 2.852 -2.318", "O 1.624 2.852 -2.319"]}, "lattice_strain": {"method": "r²SCAN in VASP 6.6.1 (our patched build): the doped cell's stress, less the undoped cell's and corrected for the plane waves' cutoff and the forces left on its atoms, over the host's stiffness. This is the strain that would free the cell, to first order, averaged over the dopant's orientations. It includes the free carriers' own effect. The bands below are at the undoped lattice, and the gap's further change is the undoped host's under this strain, in r²SCAN.", "known_error": "Against measured lattices, for 17 dopants in Si, Ge, diamond, GaAs, GaSb and two oxides, the median error in the strain over the dopants' density was 0.25 Å³, or 9%, with every sign right, which passed our check. In those oxides, Nb's in SrTiO₃ was 1% too large, and Sn's in In₂O₃ 37% too small. It has no layered host.", "mean_linear_strain_percent": 0.407, "by_axis_percent": {"along a": 0.727, "along b": 0.917, "along c": -0.424}, "linear_strain_over_the_dopants'_density_ang3": 3.07, "gap's_further_change_eV": -0.025}, "bands": {"method": "Each method is a self-consistent run in VASP 6.6.1 (our patched build) on the structure above, with a Gaussian smearing of 0.08 eV and no spin–orbit coupling. Our own script unfolds its orbitals by projecting them on the host's Bloch states. A doped cell's band edge is where most of the weight of the host's edge state has gone, so the dopant's own states may lie in the gap beyond it. Where the dopant splits degenerate states, an edge or valley is the mean of those that fold onto one k-point of the cell. Changes are from the same cell with no dopant, and an edge's own shift is against the mean potential at the cores of the host's atoms beyond the dopant's neighbours. A share on an atom is that of the weight within all the atoms' spheres. Carriers count as free where over half of their orbital (or 35%, if that gives a whole number of them) lies on the host's few states nearest the edge, or nearly all on its nearest dozen, and the edge itself holds some. Two filled orbitals that share one such state evenly count as one. The plane waves reach 430 eV, with the PAW files Mg_GW, Nb_sv, O_GW and Zn_GW. The undoped host's Fermi surface for that many carriers comes from fine k-meshes of its primitive cell, in the same method, at 0 K, and gives the rigid bands' values. The unfolded band's shift and slope at one pair of k-points then give the values with the dopant, and those with the same carriers in a uniform background in its place. Those points lie away from the array's Bragg planes, on HSE06's surface for the nearest of 0.5, 1, 2 or 3 carriers in the cell. An ordered array also slows an orbital just by mixing in the host's states that it folds nearby, as a random alloy wouldn't. So the slope is divided by that which the same mixture of up to 14 of the nearest would have in the rigid bands. The Fermi level and the edges keep the array's repulsion between those states, except among nearly level ones, whose mean is taken. The optical mass is ne²/ε₀ωp², with ωp unscreened, so a measured plasma edge lies lower by about √ε∞. It has no enhancement by phonons. None of these functionals has the carriers' dynamical screening, which narrows a real doped crystal's gap, and only the hybrid has part of their exchange. The absorption edge is the lowest vertical transition that the carriers don't block, whether or not it's allowed, with no excitons or band tails. The band that holds no carriers is taken to shift as its edge does. The array folds host states near the conduction edge onto each other, and the dopant's self-consistent potential mixes them. The scattering potential is the root-mean-square matrix element between those that first become nearly level, about 1.26 eV from the edge and 0.74 Å⁻¹ apart, times the cell's volume. Where a second band is nearly level at the same wavevector, the mean includes the element with it too, which may be zero by symmetry. In the Born approximation the rate of scattering between them goes as its square. It isn't a mobility, and says nothing of scattering between other states. It's left out where the dopant mixes them strongly with further levels. Levels are from the doped cell's valence edge, and their ranges are over the k-points that were run. The dopant's own are the states with over a quarter of their weight on it, within the energies that were looked at.", "known_error": "The masses missed our check against measured plasma energies: for 10 pairs of host and dopant, HSE06's median error was 32%, and the meta-GGAs' 19 to 34%. In HSE06, Mo in In₂O₃ got no mass, and counts as a miss. P in Ge was within 1%, Sn in In₂O₃ about 10% too light, C in GaAs 45% too heavy, and Nb in SrTiO₃ 65% too light. Two labs' masses for Al in ZnO themselves differ by a factor of 1.8. The rise of the absorption edge, or of the Fermi level over the valence edge, missed our check: for 10 donors in oxides and GaN, HSE06's was always above the measured one, by a median of 0.24 eV, or 82%, and the meta-GGAs' by 0.23 to 0.29 eV. It had the right order in 39 of the 41 pairs of one lab's samples that differ by over 0.05 eV. The gap's narrowing by carriers missed our check: for Si in β-Ga₂O₃ and Zn in GaAs, HSE06 gave only about 12% of that inferred from measurements, and the meta-GGAs about 5%. Which of a dopant's carriers are bound, and its own levels, weren't checked against measurements, and one dopant in a cell can't be a mixture of charge states. Mo on 6.25% of In₂O₃'s In sites has no free electrons here in HSE06, though measured Mo-doped films have 2 to 5×10²⁰ cm⁻³. In our tests on F in ZnO and Al in Si, a cutoff of 620 eV with finer grids moved the meta-GGAs' change of gap, Fermi level and mass by at most 1%. For Al in 54 atoms of Si, a finer k-mesh moved HSE06's by 3%, 1% and under 1%. The array's shape matters. For 147 dopants in two shapes of cell, scaled to one concentration, r²SCAN's change of gap differed by a median of 0.012 eV (28% of it), and for one in ten by over 0.04 eV, or more than its own size. Between two shapes of cell, for 120 donors and acceptors in r²SCAN, the dopant's effect on the Fermi level differed by a median of 0.006 eV (2% of its depth), and for one in ten by over 0.04 eV (9%). Its effect on the mass differed by under 4% of the mass for nine in ten. ", "HSE06, a screened hybrid": {"k_mesh": "2×2×2, shifted off Γ", "spin": "It was started with a moment, and the array's moments are all parallel. An edge's level is the two spins' mean.", "outcome": "Each dopant gives 1 free electron to the host's conduction band, or 1.3×10²¹ cm⁻³.", "moment_bohr_magnetons": {"cell": 2.07, "in_the_dopant's_sphere": 1.51, "in_its_neighbours'": 0.1}, "undoped_gap_eV": 3.844, "gap_change_eV": -0.105, "conduction_edge": {"shift_eV": -0.166, "weight_kept_percent": 96, "on_the_dopant_percent": 1.6, "minority_spin_over_majority_eV": 0.065}, "valence_edge": {"shift_eV": -0.061, "weight_kept_percent": 87, "on_the_dopant_percent": 0.1, "minority_spin_over_majority_eV": 0.003}, "free_electrons": {"with_the_dopant": {"fermi_level_above_the_conduction_edge_eV": 1.089, "fermi_level_above_the_valence_edge_eV": 4.828, "absorption_edge's_rise_eV": 0.995, "optical_mass_in_electron_masses": 0.49, "unscreened_plasma_energy_eV": 1.93}, "undoped_in_a_uniform_background": {"gap_change_eV": -0.164, "fermi_level_above_the_conduction_edge_eV": 1.144, "absorption_edge's_rise_eV": 0.993, "optical_mass_in_electron_masses": 0.473, "unscreened_plasma_energy_eV": 1.96}, "undoped_with_rigid_bands": {"fermi_level_above_the_conduction_edge_eV": 1.103, "absorption_edge's_rise_eV": 1.116, "optical_mass_in_electron_masses": 0.488, "optical_mass_by_axis": {"along a": 0.479, "along b": 0.496, "along c": 0.488}, "unscreened_plasma_energy_eV": 1.93, "states_at_the_fermi_level_per_eV_cm3": 2.2e+21}}, "band_at_the_fermi_surface": {"slope_over_the_undoped_band's": 1.0, "with_only_the_seven_nearest_put_down_to_the_array": 0.99, "with_the_array's_own_slowing": 0.98, "weight_kept_percent": 94, "on_the_dopant_percent": 2.7, "mostly_in_its_shell": "d", "on_the_replaced_atom_when_undoped_percent": 1.9}, "scattering_potential_for_electrons_eV_ang3": 50.0, "impurity_bands_in_the_gap": [{"spin": "majority", "mean_eV": 3.29, "range_eV": [3.28, 3.31], "filled_percent": 100, "on_the_dopant_percent": 81, "on_its_neighbours_percent": 14, "can_hold_electrons": 2}], "dopant's_own_levels": [{"shell": "d", "lies": "in the gap", "spin": "majority", "mean_eV": 3.29, "range_eV": [3.28, 3.31], "filled_percent": 100, "on_the_dopant_percent": 81}, {"shell": "d", "lies": "in the conduction band", "spin": "majority", "mean_eV": 6.37, "range_eV": [6.25, 6.49], "filled_percent": 0, "on_the_dopant_percent": 64}, {"shell": "d", "lies": "in the conduction band", "spin": "minority", "mean_eV": 6.88, "range_eV": [6.56, 7.19], "filled_percent": 0, "on_the_dopant_percent": 60}], "energies_looked_at_eV": [-1.2, 7.2]}, "r²SCAN, a meta-GGA": {"k_mesh": "3×3×3, through Γ", "spin": "It was started with a moment, and the array's moments are all parallel. An edge's level is the two spins' mean.", "outcome": "Each dopant gives 1 free electron to the host's conduction band, or 1.3×10²¹ cm⁻³.", "moment_bohr_magnetons": {"cell": 2.02, "in_the_dopant's_sphere": 1.48, "in_its_neighbours'": 0.12}, "undoped_gap_eV": 2.658, "gap_change_eV": 0.028, "conduction_edge": {"shift_eV": -0.024, "weight_kept_percent": 96, "on_the_dopant_percent": 1.7, "minority_spin_over_majority_eV": 0.045}, "valence_edge": {"shift_eV": -0.052, "weight_kept_percent": 87, "on_the_dopant_percent": 0.1, "minority_spin_over_majority_eV": 0.004}, "free_electrons": {"with_the_dopant": {"fermi_level_above_the_conduction_edge_eV": 1.046, "fermi_level_above_the_valence_edge_eV": 3.733, "absorption_edge's_rise_eV": 1.082, "optical_mass_in_electron_masses": 0.523, "unscreened_plasma_energy_eV": 1.87}, "undoped_in_a_uniform_background": {"gap_change_eV": -0.03, "fermi_level_above_the_conduction_edge_eV": 1.101, "absorption_edge's_rise_eV": 1.082, "optical_mass_in_electron_masses": 0.504, "unscreened_plasma_energy_eV": 1.9}, "undoped_with_rigid_bands": {"fermi_level_above_the_conduction_edge_eV": 1.096, "absorption_edge's_rise_eV": 1.106, "optical_mass_in_electron_masses": 0.505, "optical_mass_by_axis": {"along a": 0.496, "along b": 0.516, "along c": 0.505}, "unscreened_plasma_energy_eV": 1.9, "states_at_the_fermi_level_per_eV_cm3": 2.3e+21}, "rigid_bands'_change_with_spin_orbit_coupling": {"fermi_level's_depth_eV": 0.0, "optical_mass_percent": 0}}, "band_at_the_fermi_surface": {"slope_over_the_undoped_band's": 0.97, "with_only_the_seven_nearest_put_down_to_the_array": 0.96, "with_the_array's_own_slowing": 0.95, "weight_kept_percent": 94, "on_the_dopant_percent": 3.0, "mostly_in_its_shell": "d", "on_the_replaced_atom_when_undoped_percent": 1.9}, "scattering_potential_for_electrons_eV_ang3": 39.0, "dopant's_own_levels": [{"shell": "d", "lies": "in the conduction band", "spin": "majority", "mean_eV": 3.11, "range_eV": [3.1, 3.12], "filled_percent": 100, "on_the_dopant_percent": 80}, {"shell": "d", "lies": "in the conduction band", "spin": "majority", "mean_eV": 5.06, "range_eV": [4.86, 5.55], "filled_percent": 0, "on_the_dopant_percent": 60}, {"shell": "d", "lies": "in the conduction band", "spin": "minority", "mean_eV": 5.58, "range_eV": [5.28, 6.16], "filled_percent": 0, "on_the_dopant_percent": 60}], "energies_looked_at_eV": [-1.2, 6.2]}, "TASK, a meta-GGA made for band gaps": {"k_mesh": "3×3×3, through Γ", "spin": "It was started with a moment, and the array's moments are all parallel. An edge's level is the two spins' mean.", "outcome": "Each dopant gives 1 free electron to the host's conduction band, or 1.3×10²¹ cm⁻³.", "moment_bohr_magnetons": {"cell": 2.05, "in_the_dopant's_sphere": 1.58, "in_its_neighbours'": 0.01}, "undoped_gap_eV": 3.779, "gap_change_eV": -0.045, "conduction_edge": {"shift_eV": -0.092, "weight_kept_percent": 95, "on_the_dopant_percent": 2.2, "minority_spin_over_majority_eV": 0.1}, "valence_edge": {"shift_eV": -0.047, "weight_kept_percent": 87, "on_the_dopant_percent": 0.1, "minority_spin_over_majority_eV": 0.002}, "free_electrons": {"with_the_dopant": {"fermi_level_above_the_conduction_edge_eV": 0.957, "fermi_level_above_the_valence_edge_eV": 4.69, "absorption_edge's_rise_eV": 0.918, "optical_mass_in_electron_masses": 0.548, "unscreened_plasma_energy_eV": 1.82}, "undoped_in_a_uniform_background": {"gap_change_eV": -0.095, "fermi_level_above_the_conduction_edge_eV": 1.032, "absorption_edge's_rise_eV": 0.945, "optical_mass_in_electron_masses": 0.511, "unscreened_plasma_energy_eV": 1.89}, "undoped_with_rigid_bands": {"fermi_level_above_the_conduction_edge_eV": 1.021, "absorption_edge's_rise_eV": 1.029, "optical_mass_in_electron_masses": 0.515, "optical_mass_by_axis": {"along a": 0.502, "along b": 0.531, "along c": 0.513}, "unscreened_plasma_energy_eV": 1.88, "states_at_the_fermi_level_per_eV_cm3": 2.3e+21}}, "band_at_the_fermi_surface": {"slope_over_the_undoped_band's": 0.94, "with_only_the_seven_nearest_put_down_to_the_array": 0.94, "with_the_array's_own_slowing": 0.91, "weight_kept_percent": 90, "on_the_dopant_percent": 5.5, "mostly_in_its_shell": "d", "on_the_replaced_atom_when_undoped_percent": 2.1}, "scattering_potential_for_electrons_eV_ang3": 66.0, "impurity_bands_in_the_gap": [{"spin": "majority", "mean_eV": 3.27, "range_eV": [3.27, 3.28], "filled_percent": 100, "on_the_dopant_percent": 81, "on_its_neighbours_percent": 15, "can_hold_electrons": 2}], "dopant's_own_levels": [{"shell": "d", "lies": "in the gap", "spin": "majority", "mean_eV": 3.27, "range_eV": [3.27, 3.28], "filled_percent": 100, "on_the_dopant_percent": 81}, {"shell": "d", "lies": "in the conduction band", "spin": "majority", "mean_eV": 5.55, "range_eV": [5.31, 6.16], "filled_percent": 0, "on_the_dopant_percent": 59}, {"shell": "d", "lies": "in the conduction band", "spin": "minority", "mean_eV": 6.46, "range_eV": [6.16, 7.57], "filled_percent": 0, "on_the_dopant_percent": 62}], "energies_looked_at_eV": [-1.2, 7.2]}, "LAK, a meta-GGA made for gaps and bonding": {"k_mesh": "3×3×3, through Γ", "spin": "It was started with a moment, and the array's moments are all parallel. An edge's level is the two spins' mean.", "outcome": "Each dopant gives 1 free electron to the host's conduction band, or 1.3×10²¹ cm⁻³.", "moment_bohr_magnetons": {"cell": 2.02, "in_the_dopant's_sphere": 1.51, "in_its_neighbours'": 0.13}, "undoped_gap_eV": 2.852, "gap_change_eV": 0.045, "conduction_edge": {"shift_eV": -0.006, "weight_kept_percent": 95, "on_the_dopant_percent": 1.9, "minority_spin_over_majority_eV": 0.046}, "valence_edge": {"shift_eV": -0.051, "weight_kept_percent": 87, "on_the_dopant_percent": 0.1, "minority_spin_over_majority_eV": 0.003}, "free_electrons": {"with_the_dopant": {"fermi_level_above_the_conduction_edge_eV": 1.033, "fermi_level_above_the_valence_edge_eV": 3.929, "absorption_edge's_rise_eV": 1.084, "optical_mass_in_electron_masses": 0.523, "unscreened_plasma_energy_eV": 1.87}, "undoped_in_a_uniform_background": {"gap_change_eV": -0.011, "fermi_level_above_the_conduction_edge_eV": 1.086, "absorption_edge's_rise_eV": 1.083, "optical_mass_in_electron_masses": 0.504, "unscreened_plasma_energy_eV": 1.9}, "undoped_with_rigid_bands": {"fermi_level_above_the_conduction_edge_eV": 1.084, "absorption_edge's_rise_eV": 1.092, "optical_mass_in_electron_masses": 0.505, "optical_mass_by_axis": {"along a": 0.496, "along b": 0.513, "along c": 0.505}, "unscreened_plasma_energy_eV": 1.9, "states_at_the_fermi_level_per_eV_cm3": 2.3e+21}}, "band_at_the_fermi_surface": {"slope_over_the_undoped_band's": 0.97, "with_only_the_seven_nearest_put_down_to_the_array": 0.96, "with_the_array's_own_slowing": 0.95, "weight_kept_percent": 94, "on_the_dopant_percent": 3.0, "mostly_in_its_shell": "d", "on_the_replaced_atom_when_undoped_percent": 2.0}, "scattering_potential_for_electrons_eV_ang3": 39.0, "dopant's_own_levels": [{"shell": "d", "lies": "in the conduction band", "spin": "majority", "mean_eV": 2.98, "range_eV": [2.97, 2.99], "filled_percent": 100, "on_the_dopant_percent": 81}, {"shell": "d", "lies": "in the conduction band", "spin": "majority", "mean_eV": 5.19, "range_eV": [5.02, 5.75], "filled_percent": 0, "on_the_dopant_percent": 62}, {"shell": "d", "lies": "in the conduction band", "spin": "minority", "mean_eV": 5.75, "range_eV": [5.47, 6.37], "filled_percent": 0, "on_the_dopant_percent": 60}], "energies_looked_at_eV": [-1.2, 6.4]}, "agreement": "The methods agree on the number of free carriers. At the undoped lattice the gap narrows in HSE06 and TASK, and widens in r²SCAN and LAK. Against the rigid bands', the optical mass changes by no more than 8% in HSE06, r²SCAN, TASK and LAK."}, "run_times": ["PBEsol relaxation of a doped cell in VASP, 14 runs (32 to 64 atoms): 174 to 1,738 s each on 8 vCPUs (AMD EPYC, Intel Xeon).", "r²SCAN relaxation of a doped cell in VASP, 7 runs (32 to 64 atoms): 684 to 3,541 s each on 32 vCPUs (AMD EPYC, Intel Xeon).", "r²SCAN bands of the doped cell in VASP (64 atoms): 752 s on 32 vCPUs (Intel Xeon).", "r²SCAN bands of the undoped cell in VASP (64 atoms): 362 s on 32 vCPUs (Intel Xeon).", "r²SCAN bands of the undoped cell with carriers in a uniform background in VASP (64 atoms): 513 s on 32 vCPUs (Intel Xeon).", "TASK bands of the doped cell in VASP (64 atoms): 973 s on 32 vCPUs (AMD EPYC).", "TASK bands of the undoped cell in VASP (64 atoms): 498 s on 32 vCPUs (AMD EPYC).", "TASK bands of the undoped cell with carriers in a uniform background in VASP (64 atoms): 613 s on 32 vCPUs (AMD EPYC).", "LAK bands of the doped cell in VASP (64 atoms): 850 s on 32 vCPUs (AMD EPYC).", "LAK bands of the undoped cell in VASP (64 atoms): 369 s on 32 vCPUs (AMD EPYC).", "LAK bands of the undoped cell with carriers in a uniform background in VASP (64 atoms): 473 s on 32 vCPUs (AMD EPYC).", "HSE06 bands of the doped cell in VASP (64 atoms): 5,420 s on 32 vCPUs (AMD EPYC).", "HSE06 bands of the undoped cell in VASP (64 atoms): 3,772 s on 32 vCPUs (Intel Xeon).", "HSE06 bands of the undoped cell with carriers in a uniform background in VASP (64 atoms): 2,348 s on 32 vCPUs (AMD EPYC).", "r²SCAN stress of the doped cell in VASP (64 atoms): 1,165 s on 32 vCPUs (Intel Xeon).", "r²SCAN stress of the undoped cell in VASP (64 atoms): 757 s on 16 vCPUs (AMD EPYC)."]}